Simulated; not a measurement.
{"formula": "Y3Ru2Sn3", "space_group": "C2/m", "property": "Bader charges", "method": {"name": "r²SCAN, with Bader's analysis of the density", "program": "our DFT code", "known_error": "In our tests on over 100 crystals, our DFT code's and VASP's mean charges of an element differed by 0.01 e in the median, and by about 0.3 e at most, in perchlorates, where our DFT code's match a calculation with all the electrons."}, "notes": ["Sites are numbered by element in the order of the structure's list, and are given only where an element's atoms differ by 0.05 e or more.", "A Bader charge is not an oxidation state: in a salt it's usually smaller, and in an alloy it also counts how the atoms share the space.", "Our own script averages the atoms' charges, and gives any maximum of the density on a bond between two like atoms of a non-metal or metalloid to those atoms.", "Electrons between the atoms, as in an electride, count as an atom's unless the density has a maximum there.", "The values leave out spin–orbit coupling."], "structure": {"cell": {"a": 15.948, "b": 4.688, "c": 5.167, "beta": 100.54}, "sites": [["Y", "2a", 0, 0, 0], ["Y", "4i", 0.1679, 0, 0.5821], ["Ru", "4i", 0.2091, 0, 0.1022], ["Sn", "2d", 0, 0.5, 0.5], ["Sn", "4i", 0.3639, 0, 0.9301]], "relaxed_in": "r²SCAN", "starting_structure": "a calculated one from the Alexandria database"}, "values": {"mean_charges_e": {"Y": 1.58, "Ru": -1.34, "Sn": -0.69}, "charges_of_unlike_sites_e": {"Sn1": -1.21, "Sn2": -0.44}, "mean_basin_volumes_Å3": {"Y": 17.1, "Ru": 24.0, "Sn": 30.3}}, "ground_state": {"method": "r²SCAN", "program": "our DFT code", "energy_above_hull_meV_per_atom": 115, "magnetic_order": "none"}, "run_times": {"this_property": ["Our DFT code, r²SCAN single point with Bader charges (8 atoms, 540 k-points): 17 s on 16 vCPUs (Intel Xeon)."]}}